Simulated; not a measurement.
{"formula": "NaLaCr2O8", "space_group": "I-4m2", "property": "Bader charges", "method": {"name": "r²SCAN, with Bader's analysis of the density", "program": "our DFT code", "known_error": "In our tests on over 100 crystals, our DFT code's and VASP's mean charges of an element differed by 0.01 e in the median, and by about 0.3 e at most, in perchlorates, where our DFT code's match a calculation with all the electrons."}, "notes": ["A Bader charge is not an oxidation state: in a salt it's usually smaller, and in an alloy it also counts how the atoms share the space.", "Our own script averages the atoms' charges, and gives any maximum of the density on a bond between two like atoms of a non-metal or metalloid to those atoms.", "The remaining notes are on the crystal's structure and ground state.", "In a chromate or an alkali metal's vanadate, the gap in r²SCAN can be too wide, as four were by 15 to 23% in our tests."], "structure": {"cell": {"a": 7.375, "c": 6.416}, "sites": [["Na", "2a", 0, 0, 0], ["La", "2c", 0, 0.5, 0.25], ["Cr", "2b", 0, 0, 0.5], ["Cr", "2d", 0, 0.5, 0.75], ["O", "8i", 0.1785, 0, 0.6519], ["O", "8i", 0.3253, 0, 0.0914]], "relaxed_in": "r²SCAN", "starting_structure": "a calculated one from the Alexandria database"}, "values": {"mean_charges_e": {"Na": 0.91, "La": 2.28, "Cr": 2.2, "O": -0.95}, "mean_basin_volumes_Å3": {"Na": 8.5, "La": 18.0, "Cr": 7.1, "O": 16.7}}, "ground_state": {"method": "r²SCAN", "program": "our DFT code", "energy_above_hull_meV_per_atom": 0, "magnetic_order": "none"}, "run_times": {"this_property": ["Our DFT code, r²SCAN single point with Bader charges (12 atoms, 6×6×6 k-mesh): 8 s on 4 vCPUs (AMD EPYC)."]}}